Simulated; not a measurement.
{"property": "adsorption energy", "adsorbate": "Ti(OiPr)4", "adsorbate_name": "tetraisopropoxotitanium", "adsorbate_formula": "C12H28O4Ti", "surface": "bare Mo(110)", "series": ["Adsorption of compounds of Ti on bare Mo(110), changing the ligands", "Adsorption of Ti(OiPr)4 on the close-packed faces of bare metals, changing the metal", "Adsorption of Ti(OiPr)4 on the metals, nitrides and oxides that meet in selective deposition, changing the surface"], "definition": "The energy of the slab with one adsorbate, less those of the relaxed clean slab and the free adsorbate, so that a negative one means binding. It has no zero-point, thermal or spin–orbit term.", "method": "Plane-wave PAW DFT, with a dipole correction and Gaussian smearing of 0.2 eV, extrapolated to none. r²SCAN+rVV10 relaxed the slabs at a cutoff of 570 eV with a shifted 2×2 mesh, and their energies are single points with a shifted 3×3 mesh. rev-vdW-DF2 and vdW-DF2 each relaxed the lowest structure and its references again, with no search of its own (so a looser form may be lower in it) and with the slab scaled to its own lattice, at 510 eV (570 for vdW-DF2). The free adsorbate is in a box, at Γ with 0.01 eV of smearing, relaxed from a conformer that the learned potential OrbMol chose. The DFT code's cutoffs are the middle of a smooth edge, and its single points have its search for lower electronic states. The slab's runs have no spin, and that with the adsorbate was tested for a magnetic state.", "slab": "The slab was cut from the bulk crystal, with 4 atomic layers. The lowest 2 are held at the bulk's places. Its pattern was then repeated in a wider cell. Its cell has 88 Mo, and one adsorbate on one side, which is 0.65 per nm².", "search": "The learned potential PET-MAD with D3 and another learned potential proposed poses from 240 starts and 48 further moves. DFT took a few steps in 10 trials, and went on to relax 4. The search was for the whole molecule, and didn't look for its reactions, whose products may lie much lower. Starts were put in contact, so a barrier may lie between the gas and a structure here.", "known_errors": "Against 16 measured energies of NH₃ and small organic molecules on Cu, Ag, Au and Pt, r²SCAN+rVV10 failed our check. It missed them by 0.22 eV on average (31% of their mean), always binding too strongly, and changes between like cases by 0.22 eV (42%). The other methods' errors in the energies were 11% in rev-vdW-DF2, 34% in vdW-DF2 and 55% in RPBE (4 cases). None of those adsorbates had Ti. Against the RPA on its own structures, on Cu, Ru, Mo and TiN, r²SCAN+rVV10 bound molecules more strongly by 0.42 eV on average (44%, in 38 cases), and atoms and radicals by 0.45 eV (12%, in 17). rev-vdW-DF2 did so by 21% and 13%. In 70 random cases, two searches that were at least as thorough as this one differed by over 0.05 eV in five (by up to 1.2 eV, or about 50%), and in a sixth only one of them found a minimum with the molecule whole. So a lower structure is missed in a few per cent or more. In 25 cases, 1.3 to 2 times the area moved the energy by 0.02 eV on average (1%), and 0.19 at most. On ten metallic faces two more held layers moved CO's and O's energies by 0.06 eV on average (2%), and by 0.13 at most.", "adsorption_energy_eV": {"r²SCAN+rVV10": -3.67, "rev-vdW-DF2": -3.15, "vdW-DF2": -2.1}, "agreement": "The 3 functionals agree on the sign. They span 1.57 eV, or 43% of r²SCAN+rVV10's value.", "log10_of_the_desorption_rate_per_s": {"about": "Only an estimate, which takes the binding energy for the barrier. Its prefactor of 1e16 per second is assumed, and could be off by two or three powers of ten. Each 0.1 eV of error in the energy is about another, and r²SCAN+rVV10 mostly binds too strongly, so the true rate is probably higher, and may lie outside the range. A reaction may come first.", "150 °C": {"r²SCAN+rVV10": -28, "range_over_the_functionals": [-28, -9]}, "300 °C": {"r²SCAN+rVV10": -16, "range_over_the_functionals": [-16, -2]}}, "in_r²SCAN+rVV10": {"geometry": {"about": "A bond here is a distance within 0.4 Å of the sum of two covalent radii, or 0.3 Å with H.", "binding": "2 of its O are each bonded to 1 Mo of the surface; 1 of its O is bonded to 2 Mo of the surface.", "bonds_to_the_surface": {"adsorbate O (which had bonds to 1 C and 1 Ti) to surface Mo": {"ang": [2.13, 2.14, 2.25, 2.39], "bond_index_ICOBI": [0.36, 0.35, 0.27, 0.2]}}, "height_of_its_lowest_O_over_the_outermost_Mo_ang": 1.91, "its_most_changed_bonds_free_and_adsorbed_ang": {"Ti–O": [[1.806, 2.022], [1.801, 1.931], [1.814, 1.895], [1.796, 1.818]], "C–O": [[1.413, 1.458], [1.413, 1.448], [1.412, 1.435], [1.41, 1.41]], "C–H": [[1.099, 1.121], [1.092, 1.11], [1.093, 1.108], [1.093, 1.087]]}, "largest_move_in_the_slab_but_for_H_ang": {"Mo": 0.15}, "shortest_distance_to_its_periodic_images_ang": 4.67}, "parts_of_the_energy_eV": {"straining_the_slab": 0.3, "straining_the_adsorbate": 1.54, "between_its_periodic_images_without_the_slab": 0.0, "joining_the_two_in_those_shapes": -5.51}, "rVV10's_term_within_the_whole_eV": -1.4, "bader_charges_e": {"net_on_the_adsorbate's_atoms": -0.69, "at_its_closest_bonds_before_and_after": {"adsorbate O (which had bonds to 1 C and 1 Ti)": [-1.16, -1.19], "surface Mo": [-0.06, 0.21]}}, "dipole_of_the_free_adsorbate_debye": 1.78, "work_function_clean_and_covered_eV": [4.75, 3.11], "d_band_centre_of_the_clean_site_from_the_fermi_level_eV": {"Mo": -0.2}, "other_relaxed_structures": [{"binding": "3 of its O are each bonded to 1 Mo of the surface.", "closest_bonds": ["adsorbate O (which had bonds to 1 C and 1 Ti) to surface Mo, 2.14 Å", "adsorbate O (which had bonds to 1 C and 1 Ti) to surface Mo, 2.16 Å"], "energy_from_the_same_zero_eV": -3.6}, {"binding": "Its Ti is bonded to 2 Mo of the surface; 2 of its O are each bonded to 1 Mo of the surface; 1 of its O is bonded to 2 Mo of the surface; 1 of its H is bonded to 1 Mo of the surface.", "closest_bonds": ["adsorbate Ti (which had bonds to 4 O) to surface Mo, 2.64 Å", "adsorbate O (which had bonds to 1 C and 1 Ti) to surface Mo, 2.08 Å"], "energy_from_the_same_zero_eV": -3.59}], "structure": {"about": "In Å, from the slab's nearest atom, with z along the outward normal.", "cell_ang": [[12.963, 0.0, 0.0], [-6.1, 11.862, 0.0], [0.0, 0.0, 31.0]], "adsorbate": ["Ti -0.92 1.54 2.39", "C -0.41 1.72 6.42", "C -1.47 2.27 5.48", "C -1.59 3.78 5.58", "O -1.21 1.87 4.15", "H -0.34 0.63 6.34", "H 0.57 2.14 6.18", "H -0.64 1.97 7.45", "H -2.44 1.82 5.77", "H -0.62 4.25 5.41", "H -2.29 4.17 4.85", "H -1.93 4.07 6.58", "C 2.71 3.42 3.02", "C 1.22 3.58 3.16", "C 0.77 5.02 3.07", "O 0.55 2.78 2.18", "H 3.01 2.37 2.97", "H 3.08 3.95 2.11", "H 3.23 3.91 3.85", "H 0.91 3.17 4.13", "H -0.32 5.11 3.03", "H 1.13 5.60 3.93", "H 1.21 5.52 2.19", "C -4.22 2.41 3.30", "C -4.00 1.07 2.63", "C -4.02 -0.10 3.58", "O -2.79 1.01 1.82", "H -5.28 2.52 3.53", "H -3.65 2.49 4.22", "H -3.95 3.23 2.63", "H -4.84 0.89 1.90", "H -3.20 -0.01 4.30", "H -3.91 -1.04 3.03", "H -4.96 -0.12 4.13", "C -0.46 -1.62 3.96", "C 0.59 -1.04 3.05", "C 1.73 -0.34 3.76", "O -0.03 -0.11 2.13", "H -0.02 -2.38 4.61", "H -1.25 -2.09 3.37", "H -0.90 -0.85 4.59", "H 1.00 -1.84 2.41", "H 2.24 -1.04 4.43", "H 2.46 0.02 3.03", "H 1.35 0.50 4.35"], "nearest_atoms_of_the_slab": ["Mo 0.00 0.00 0.00", "Mo 0.30 2.76 0.05", "Mo -5.08 1.68 -0.16", "Mo -2.34 2.24 -0.01", "Mo 3.01 3.30 -0.10", "Mo 0.69 5.47 -0.10", "Mo -2.80 -0.48 -0.05", "Mo 2.24 -2.14 -0.12", "Mo -5.44 -1.04 -0.11", "Mo -0.46 -2.68 -0.12", "Mo -4.65 4.38 -0.11", "Mo 3.38 6.02 -0.12", "Mo 2.63 0.58 -0.14", "Mo 5.65 3.85 -0.12", "Mo 1.08 8.17 -0.10", "Mo -7.71 1.12 -0.11", "Mo -2.00 4.90 -0.10", "Mo -3.12 -3.15 -0.09"]}}, "as_the_other_functionals_relaxed_it": {"rev-vdW-DF2": {"lattice_longer_by_percent": 0.1, "bond_from_its_O_to_Mo_ang": 2.14}, "vdW-DF2": {"lattice_longer_by_percent": 2.7, "binding": "3 of its O are each bonded to 1 Mo of the surface.", "bond_from_its_O_to_Mo_ang": 2.22}}, "orbital_levels_from_the_vacuum_eV": {"about": "An empty level within 1.2 eV of the vacuum is left out.", "r²SCAN+rVV10": {"free_adsorbate": {"highest_filled": -6.15, "lowest_empty": -1.46}}}, "runs_below": "They are those on the slab with its adsorbate, and any that ran out of memory. The references' had like inputs, and are left out with their warnings. The first steps were stopped after six on purpose, which the DFT code can call a failure.", "run_times": ["relaxations with a learned potential, and not DFT (133 atoms): 62 s on one shared H100.", "search for poses with the learned potential PET-MAD-S 1.6.0 and D3 (133 atoms): 2,444 s on 16 vCPUs (AMD EPYC).", "run in the DFT code that needed more memory, 8 runs: 139 to 881 s each on 8 vCPUs (AMD EPYC, Intel Xeon).", "r²SCAN+rVV10 first steps from several poses in the DFT code, 3 runs (133 atoms): 962 to 2,324 s each on 16 vCPUs (AMD EPYC).", "r²SCAN+rVV10 relaxation, 4 runs (133 atoms): 503 to 1,101 s each on 16 vCPUs (AMD EPYC).", "r²SCAN+rVV10 single point (133 atoms): 1,545 s on 32 vCPUs (AMD EPYC).", "r²SCAN+rVV10 single point, 2 runs (133 atoms): 477 to 645 s each on 16 vCPUs (AMD EPYC).", "rev-vdW-DF2 relaxation (133 atoms): 757 s on 8 vCPUs (AMD EPYC).", "rev-vdW-DF2 single point (133 atoms): 203 s on 16 vCPUs (AMD EPYC).", "vdW-DF2 relaxation (133 atoms): 490 s on 16 vCPUs (AMD EPYC).", "vdW-DF2 single point (133 atoms): 198 s on 16 vCPUs (AMD EPYC)."]}